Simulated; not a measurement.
{"formula": "NaLiB4O7", "space_group": "Fdd2", "property": "effective masses", "method": {"name": "r²SCAN without spin–orbit coupling or phonons, as the bare bands' conductivity masses, averaged over each edge's carriers at 300 K", "program": "The DFT code and BoltzTraP2 26.3.1", "known_error": "We have no test on bands as narrow as its holes', whose masses depend strongly on the functional, and whose real carriers often hop as small polarons, while in our tests the electrons' masses of 12 semiconductors were 8% off HSE06's."}, "notes": ["A carrier's mass is the harmonic mean over directions.", "The distance to the next band is the least at one k-point, among the states within 0.1 eV of the edge.", "A density-of-states mass gives the effective density of states at 300 K, and can lie under the conductivity mass where a band isn't parabolic.", "The remaining notes are on the crystal's structure and ground state.", "The gap in r²SCAN is typically 20 to 30% too narrow, by our tests."], "values": {"electron_mass_mₑ": 0.65, "electron_masses_by_direction_mₑ": {"along c": 0.58, "along b": 0.68, "along a": 0.71}, "electron_density_of_states_mass_mₑ": 0.65, "effective_density_of_conduction_states_at_300_K_per_cm3": 1.3e+19, "conduction_bottom_at": "Γ", "distance_to_the_next_conduction_band_eV": 0.96, "hole_mass_mₑ": 8.1, "hole_masses_by_direction_mₑ": {"along b": 5.6, "along a": 6.9, "along c": 22}, "hole_density_of_states_mass_mₑ": 7.0, "effective_density_of_valence_states_at_300_K_per_cm3": 4.7e+20, "valence_top_at": "Γ", "distance_to_the_next_valence_band_eV": 0.0}, "structure": {"cell": {"a": 13.223, "b": 14.228, "c": 10.164}, "sites": [["Na", "16b", 0.098, 0.2397, 0], ["Li", "16b", 0.0021, 0.3688, 0.753], ["B", "16b", 0.0349, 0.4235, 0.4691], ["B", "16b", 0.0445, 0.1204, 0.5681], ["B", "16b", 0.0873, 0.4741, 0.9506], ["B", "16b", 0.1226, 0.2939, 0.3366], ["O", "8a", 0, 0, 0.3668], ["O", "8a", 0, 0, 0.8852], ["O", "16b", 0.0394, 0.095, 0.0755], ["O", "16b", 0.0438, 0.3343, 0.3998], ["O", "16b", 0.0553, 0.3941, 0.0369], ["O", "16b", 0.0716, 0.2012, 0.6288], ["O", "16b", 0.1168, 0.0549, 0.5364], ["O", "16b", 0.1179, 0.2046, 0.2847]], "relaxed_in": "r²SCAN", "starting_structure": "a calculated one from the Materials Project"}, "ground_state": {"method": "r²SCAN", "program": "dft", "energy_above_hull_meV_per_atom": 0, "magnetic_order": "none"}, "run_times": {"this_property": ["r²SCAN single point with band energies, 5 runs (52 atoms, 3×3×3 k-mesh): from 22 s (bands at 27 k-points) to 2.1 min (bands at 320 k-points) on 16 vCPUs (AMD EPYC), summing to 6.7 min.", "BoltzTraP2, band interpolation and Boltzmann transport (52 atoms, 7 bands, 302 irreducible k-points): 5 s on 4 vCPUs (AMD EPYC).", "Together these used 1.8 vCPU-hours."]}}